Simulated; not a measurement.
{"formula": "Pb3GeBr8", "space_group": "R-3m", "property": "Bader charges", "method": {"name": "r²SCAN+rVV10, with Bader's analysis of the density", "program": "our DFT code", "known_error": "In our tests on over 100 crystals, our DFT code's and VASP's mean charges of an element differed by 0.01 e in the median, and by about 0.3 e at most, in perchlorates, where our DFT code's match a calculation with all the electrons."}, "notes": ["Sites are numbered by element in the order of the structure's list, and are given only where an element's atoms differ by 0.05 e or more.", "A Bader charge is not an oxidation state: in a salt it's usually smaller, and in an alloy it also counts how the atoms share the space.", "Our own script averages the atoms' charges, and gives any maximum of the density on a bond between two like atoms of a non-metal or metalloid to those atoms.", "The values leave out spin–orbit coupling.", "The remaining notes are on the crystal's structure and ground state.", "Without spin–orbit coupling, the gap in r²SCAN+rVV10 of a halide of Tl or Pb is typically about 10% too narrow."], "values": {"mean_charges_e": {"Pb": 1.17, "Ge": 1.02, "Br": -0.57}, "charges_of_unlike_sites_e": {"Br1": -0.51, "Br2": -0.58, "Br3": -0.58, "Br4": -0.58}, "mean_basin_volumes_Å3": {"Pb": 24.9, "Ge": 19.0, "Br": 38.2}}, "structure": {"cell": {"a": 4.279, "c": 76.1}, "sites": [["Pb", "3a", 0, 0, 0], ["Pb", "6c", 0, 0, 0.0853], ["Ge", "3b", 0, 0, 0.5], ["Br", "6c", 0, 0, 0.1859], ["Br", "6c", 0, 0, 0.271], ["Br", "6c", 0, 0, 0.3563], ["Br", "6c", 0, 0, 0.4415]], "relaxed_in": "r²SCAN+rVV10", "starting_structure": "a calculated one, made by putting other elements into a structure from the Materials Project or the Crystallography Open Database and relaxing it with the learned potential PET-OMat"}, "ground_state": {"method": "r²SCAN+rVV10", "program": "our DFT code", "energy_above_hull_meV_per_atom": 49, "magnetic_order": "none"}, "run_times": {"this_property": ["Our DFT code, r²SCAN+rVV10 single point with Bader charges (12 atoms, 121 k-points): 36 s on 4 vCPUs (Intel Xeon)."]}}